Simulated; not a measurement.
{"reaction": "Cu(dmap) → Cu + dmap", "what": "Loss of dmap from (1-dimethylamino-2-propoxo)copper as a radical, in the gas", "ligands": {"dmap": "1-dimethylamino-2-propoxo"}, "about": "Each species is calculated as one uncharged molecule in vacuum, in its lowest form found, whatever its form in a real solid, liquid or vapour. Molecules are chosen to fill series, and some have never been made.", "series": ["Loss of dmap from M(dmap) as a radical, in the gas", "Loss of X from CuX as a radical, in the gas"], "method": {"program": "Our DFT code, in Gaussian basis sets, with all electrons and scalar relativity (X2C).", "structures": "Shapes, conformers and spins were searched with the learned potential OrbMol-v2. The lowest few of each spin were then relaxed in PBE0-D3(BJ), which also gave the harmonic vibrations. That used x2c-TZVPPall on C and H, and the energies' basis on other atoms.", "energies": "Single points on those structures, each with a search for lower electronic states, in x2c-TZVPPall (quadruple zeta from K on) with added diffuse functions, and with no counterpoise correction. Open shells are unrestricted, and so is a singlet where that lowers it. Each species has the spin that is lowest in ωB97M-V, which is the main method. ωB97M(2) is a double hybrid. Its second-order term can fail badly for a partly filled d shell, above all in the first row.", "CCSD(T)": "On restricted Hartree–Fock orbitals, in x2c-TZVPPall, plus MP2's change on going to x2c-QZVPPall with added diffuse functions. Hf to Hg instead have cc-pwCVTZ-PP and cc-pwCVQZ-PP, with core potentials. The valence is correlated, with any shells just under it, and the rest is frozen. It isn't extrapolated to a complete basis. Where CCSD(T)'s reference wasn't Hartree–Fock's lowest determinant, both runs of MP2 kept that reference, by maximum overlap. ", "ωB97M-V in PySCF": "A repeat in a second code, PySCF, on the same structures, in def2-TZVPPD, which has core potentials beyond Kr and otherwise no relativity.", "thermal_terms": "An ideal gas at 1 bar, of rigid rotors with PBE0-D3(BJ)'s unscaled harmonic vibrations. The entropy of modes under about 100 cm⁻¹ is damped by Grimme's formula. Only one conformer counts, so entropies and free energies of floppy molecules are rough. All the methods share these terms, and the spin–orbit shift.", "charges_and_bond_orders": "Intrinsic charges and spin populations come from our DFT code's own form of intrinsic atomic orbitals, and bond orders are Wiberg–Mayer indices in similar orbitals.", "spin_orbit_coupling": "Only degenerate radicals' first-order lowering is counted, from their PBE0 orbitals, or for a free atom from our DFT code's built-in PBE atom."}, "check_against_measurements": "This reaction counts as unchecked, as the check had too few cases like it. On 30 measured transition metals' bond enthalpies (nearly all to F, Cl or methyl, and none of them to Zr or Hf), ωB97M-V is off by a mean of 18 kJ/mol (4.8%), and passes the marks that were set beforehand.", "check_of_the_search": "Of 139 random reactions that were searched again, with 2.5 times the effort and other random starts, 0 of 263 species and 2 of 32 saddles came out over 4 kJ/mol lower. The largest fall in a barrier was 41 kJ/mol (13%). The reaction enthalpies moved by a mean of 0.1 kJ/mol (0.04%). That leaves out 1 whose repeat hadn't ended.", "doubts": ["Some of these results are doubtful; see the notes after them."], "products_less_reactants": {"enthalpy_at_298_K_kJ_per_mol": {"ωB97M-V": 304.7, "PBE0-D3(BJ)": 268.8, "r²SCAN-D4": 279.6, "ωB97M(2)": 325.7, "CCSD(T)": 345.7, "ωB97M-V in PySCF": 303.2}, "agreement": "The 6 values agree on its sign. They span 77 kJ/mol, or 25% of ωB97M-V's.", "its_parts_kJ_per_mol": {"ωB97M-V electronic energy": 310.1, "spin–orbit shift": 0.0, "PBE0-D3(BJ) zero-point energy": -8.8, "heating to 298 K": 3.4}, "PBE0-D3(BJ)_entropy_at_298_K_J_per_mol_K": 143, "ωB97M-V_Gibbs_energy_at_1_bar_kJ_per_mol": {"298 K": 262, "500 K": 233, "700 K": 204}, "D3(BJ)_dispersion's_part_of_PBE0's_value_kJ_per_mol": 11.1}, "the_broken_bond_in_PBE0-D3(BJ)": {"ligand": "dmap", "binds": "by 2 of its 2 possible donor atoms", "distances_Å": {"Cu–O": 1.862, "Cu–N": 2.059}, "sum_of_those_bonds'_orders": 0.68, "ligand's_intrinsic_charge_e": -0.64, "ligand's_Bader_charge_e": -0.57, "electronic_energy_to_part_the_unrelaxed_fragments_kJ_per_mol": 310, "their_relaxation_afterwards_kJ_per_mol": {"the rest": 0, "the ligand": -37}}, "ceilings_on_the_rate": {"method": "A rough ceiling, as no path was searched: the equilibrium constant, times the rate at which the two products would rejoin if every collision of hard spheres 5 Å across did so, and at most kT/h. A barrier to rejoining, a change of spin or the need to line up makes the real rate lower, perhaps by powers of ten. It's the forward rate alone, in the high-pressure limit, so a small molecule at a reactor's pressure can be far slower, and a surface far faster. The rates aren't checked against measurements, and an error of 10 kJ/mol changes one 8-fold at 300 °C. The methods share their entropies, whose error can be tenfold too, and isn't in the spread.", "200 °C": {"log10_of_the_rate_per_s": {"ωB97M-V": -16.4, "PBE0-D3(BJ)": -12.4, "r²SCAN-D4": -13.6, "ωB97M(2)": -18.7, "CCSD(T)": -20.9}, "spread_across_methods_in_powers_of_ten": 8.5, "in_ωB97M-V": {"set_by": "the products' parting", "ΔH_kJ_per_mol": 305, "log10_of_the_prefactor_of_exp(−ΔH/RT)_per_s": 17.3}}, "300 °C": {"log10_of_the_rate_per_s": {"ωB97M-V": -10.5, "PBE0-D3(BJ)": -7.2, "r²SCAN-D4": -8.2, "ωB97M(2)": -12.4, "CCSD(T)": -14.3}, "spread_across_methods_in_powers_of_ten": 7.0, "in_ωB97M-V": {"set_by": "the products' parting", "ΔH_kJ_per_mol": 305, "log10_of_the_prefactor_of_exp(−ΔH/RT)_per_s": 17.3}}, "400 °C": {"log10_of_the_rate_per_s": {"ωB97M-V": -6.4, "PBE0-D3(BJ)": -3.6, "r²SCAN-D4": -4.5, "ωB97M(2)": -8.1, "CCSD(T)": -9.6}, "spread_across_methods_in_powers_of_ten": 6.0, "in_ωB97M-V": {"set_by": "the products' parting", "ΔH_kJ_per_mol": 305, "log10_of_the_prefactor_of_exp(−ΔH/RT)_per_s": 17.2}}}, "species": [{"species": "Cu(dmap)", "name": "(1-dimethylamino-2-propoxo)copper", "formula": "C5H12CuNO", "spin": "singlet", "spins_tried": ["singlet", "triplet"], "starts_relaxed": {"by the learned potential": 30, "by DFT, until clearly higher": 2}, "in_PBE0-D3(BJ)": {"bonds_to_the_centre": [{"ligand": "dmap", "count": 1, "binds": "by 2 of its 2 possible donor atoms", "distances_Å": {"Cu–O": 1.862, "Cu–N": 2.059}, "sum_of_those_bonds'_orders": 0.68, "ligand's_intrinsic_charge_e": -0.64}], "angles_degrees": {"N–Cu–O": [97]}, "centre's_charge_e": {"intrinsic": 0.64, "Bader": 0.57}, "dipole_moment_D": 5.19, "highest_filled_level_eV": -5.18, "orbital_gap_eV": 3.74, "zero_point_energy_kJ_per_mol": 450.3, "entropy_at_298_K_J_per_mol_K": 407, "strongest_harmonic_infrared_bands_[cm⁻¹,km/mol]": [[1157, 76], [2865, 95], [2991, 67], [2998, 100], [3109, 54]], "atoms_Å": "Cu 0.000 0.000 0.000; O -0.195 -1.095 -1.493; C 0.558 -0.468 -2.467; C -0.013 -0.750 -3.849; C 0.626 1.065 -2.285; N 1.069 1.490 -0.938; C 0.755 2.895 -0.715; C 2.504 1.270 -0.774; H 1.602 -0.842 -2.466; H 0.589 -0.301 -4.645; H -1.034 -0.366 -3.916; H -0.050 -1.828 -4.007; H 1.282 1.518 -3.043; H -0.385 1.458 -2.426; H -0.319 3.052 -0.809; H 1.268 3.540 -1.443; H 1.068 3.189 0.287; H 2.809 1.563 0.230; H 2.736 0.216 -0.919; H 3.075 1.860 -1.504"}}, {"species": "Cu", "name": "copper atom", "formula": "Cu", "spin": "doublet", "⟨S²⟩_in_ωB97M-V": 0.75, "in_PBE0-D3(BJ)": {"centre's_intrinsic_spin_population": 1.0, "dipole_moment_D": 0.0, "highest_filled_level_eV": -5.53, "orbital_gap_eV": 2.73, "zero_point_energy_kJ_per_mol": 0.0, "entropy_at_298_K_J_per_mol_K": 166, "atoms_Å": "Cu 0.000 0.000 0.000"}}, {"species": "dmap", "name": "1-dimethylamino-2-propoxyl radical", "formula": "C5H12NO", "smiles": "C[C@H]([O])CN(C)C", "spin": "doublet", "⟨S²⟩_in_ωB97M-V": 0.758}], "notes_on_the_results": {"doubts": ["ωB97M-V's reaction energy is 41 kJ/mol below CCSD(T)'s 351 (both electronic), so the main value is unsure.", "Our DFT code warned of Cu in CCSD(T) (reference not lowest), so that method's value is less sure."]}, "run_times": ["search over shapes, conformers and spins, with the learned potential OrbMol-v2, 2 runs (19 to 20 atoms): 47 to 61 s each on 4 vCPUs (AMD EPYC).", "PBE0-D3(BJ) relaxations and vibrations, in our DFT code, 2 runs (19 to 20 atoms): 68 to 185 s each on 8 vCPUs (AMD EPYC).", "single points in four functionals, with PBE0's charges and bond orders, in our DFT code, 2 runs (19 to 20 atoms): 81 to 387 s each on 8 vCPUs (AMD EPYC).", "PBE0-D3(BJ) relaxations and vibrations, in our DFT code (1 atoms): 16 s on 4 vCPUs (AMD EPYC).", "single points in four functionals, with PBE0's charges and bond orders, in our DFT code (1 atoms): 23 s on 4 vCPUs (AMD EPYC).", "CCSD(T) in a triple-zeta basis, and MP2 in a quadruple-zeta one, in our DFT code (20 atoms): 508 s on 16 vCPUs (AMD EPYC).", "CCSD(T) in a triple-zeta basis, and MP2 in a quadruple-zeta one, in our DFT code, 2 runs (1 atoms): 8 to 10 s each on 4 vCPUs (AMD EPYC).", "CCSD(T) in a triple-zeta basis, and MP2 in a quadruple-zeta one, in our DFT code, in which at least one calculation stopped for want of memory (19 atoms): 91 s on 16 vCPUs (AMD EPYC).", "CCSD(T) in a triple-zeta basis, and MP2 in a quadruple-zeta one, in our DFT code (19 atoms): 592 s on 32 vCPUs (AMD EPYC).", "PBE0-D3(BJ) single points of the two unrelaxed fragments, in our DFT code (19 atoms): 29 s on 4 vCPUs (AMD EPYC)."]}